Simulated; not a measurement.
{"formula": "CsNa2Sb", "space_group": "Pmmn", "property": "spin–orbit splittings at the band edges", "method": {"name": "r²SCAN with spin–orbit coupling", "program": "our DFT code", "known_error": "In our tests on 11 semiconductors with no atom heavier than tellurium, r²SCAN's split-off energies were typically 5% under the measured ones (in Carrier and Wei, arXiv:cond-mat/0403409), while its gaps are usually too narrow, and its spin splittings have had only one test against measurement (Sakano et al., arXiv:1205.3005)."}, "notes": ["The bands, and so the gap, were made self-consistent with spin–orbit coupling, with no atom moved.", "The crystal has an inversion, which with time reversal keeps every level twofold, so no band's spins are split.", "Coordinates of k are in the reciprocal axes of the conventional cell.", "The remaining notes are on the crystal's structure and ground state.", "Without spin–orbit coupling, a narrow gap in r²SCAN+rVV10 of a compound of Sb, Te, Hg or Tl can be too wide as well as too narrow."], "structure": {"origin_choice": 2, "cell": {"a": 5.37, "b": 7.629, "c": 7.425}, "sites": [["Cs", "2a", 0.25, 0.25, 0.0953], ["Na", "4e", 0.25, 0.0395, 0.6104], ["Sb", "2b", 0.25, 0.75, 0.3079]], "relaxed_in": "r²SCAN+rVV10", "starting_structure": "a calculated one, made by putting other elements into a structure from the Materials Project or the Crystallography Open Database and relaxing it with the learned potential PET-OMat"}, "values": {"r²SCAN_gap_without_the_coupling_eV": 0.92, "r²SCAN_gap_with_the_coupling_eV": 0.85, "valence_top_at": "zone-boundary point k = (0, 0, 0.5)", "conduction_bottom_at": "Γ", "valence_spin_splitting_meV": 0, "valence_spin_splitting_coefficient_α_eV_Å": 0, "conduction_spin_splitting_meV": 0, "conduction_spin_splitting_coefficient_α_eV_Å": 0}, "ground_state": {"method": "r²SCAN+rVV10", "program": "our DFT code", "energy_above_hull_meV_per_atom": 5, "magnetic_order": "none"}, "notes_on_the_results": {"notes": ["Without the coupling, neither edge is a threefold level that lies clear of the other bands, so no split-off energy is given.", "The remaining notes are on the crystal's structure and ground state.", "An estimate puts this formula's other structure higher. It rests on a stored DFT result in VASP's r²SCAN+rVV10, shifted by a fit to the scale of our DFT code's r²SCAN+rVV10. Only the shift depends on a structure that a learned potential relaxed."]}, "run_times": {"this_property": ["Our DFT code, r²SCAN single point, 2 runs (8 atoms): 7 s (45 k-points) and 13 s (128 k-points) on 4 vCPUs (AMD EPYC).", "Our DFT code, r²SCAN single point with band energies (8 atoms, 72 k-points, bands at 103 k-points): 6 s on 16 vCPUs (AMD EPYC).", "Our DFT code, r²SCAN single point with band energies (8 atoms, 72 k-points, bands at 11 k-points): 9 s on 4 vCPUs (AMD EPYC).", "Our DFT code, r²SCAN+SOC single point with band energies (8 atoms, 48 k-points, with a search for the band edges over many further k-points): 8 s on 16 vCPUs (AMD EPYC).", "Together these used 5.7 vCPU-minutes."]}}